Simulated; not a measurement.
{"formula": "ZnB2O4", "space_group": "C2/c", "property": "band gap", "method": {"name": "HSE06, without phonons or spin–orbit coupling, but for the values that name the coupling", "program": "dft"}, "notes": ["HSE06's band edges were sought on its k-mesh, at points where the ground state's bands lie at or near their edges, and where its own levels pointed to a narrower gap. So a place that symmetry doesn't fix is usually taken from those bands, and is only rough.", "Coordinates of k are in the reciprocal axes of the conventional cell."], "values": {"band_gap_eV": 6.54, "gap_type": "indirect", "valence_top_at": "near k = (0.26, 0.32, −0.45)", "conduction_bottom_at": "Γ", "least_direct_gap_eV": 6.8, "least_direct_gap_at": "Γ", "band_gap_with_spin_orbit_eV": 6.54}, "structure": {"cell": {"a": 9.25, "b": 5.736, "c": 4.398, "beta": 106.01}, "sites": [["Zn", "4e", 0, 0.1822, 0.25], ["B", "8f", 0.19, 0.3914, 0.8811], ["O", "8f", 0.1427, 0.4159, 0.5423], ["O", "8f", 0.1435, 0.1575, 0.9827]], "relaxed_in": "r²SCAN", "starting_structure": "a calculated one from the Open Quantum Materials Database"}, "ground_state": {"method": "r²SCAN", "program": "dft", "energy_above_hull_meV_per_atom": 62, "band_gap_eV": 5.19, "magnetic_order": "none"}, "notes_on_the_results": {"notes": ["Spin–orbit coupling doesn't change the gap in r²SCAN on this structure, and so is taken not to change HSE06's."], "on_the_method": {"known_error": "In our tests on 19 crystals other than halides to which it gave over 6 eV, HSE06 missed the measured gap, mostly an edge of absorption, by 0.65 eV on average, and was usually too narrow."}}, "run_times": {"this_property": ["HSE06 single point with band energies (14 atoms, 50 k-points, bands at 3 k-points): 9 s on 16 vCPUs (AMD EPYC).", "r²SCAN+SOC single point with band energies (14 atoms, 96 k-points, with a search for the band edges over many further k-points): 7 s on 16 vCPUs (AMD EPYC).", "Together these used 4.3 vCPU-minutes.", "Of these, the runs added for a study of the band edges with spin–orbit coupling (methods run: r²SCAN+SOC) used 1.9 vCPU-minutes.", "A calculation may also rest on runs that weren't added for it."]}}